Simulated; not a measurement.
{"formula": "Sr2SnS4", "space_group": "Ama2", "property": "point defect", "of": {"defect": "S vacancy", "site": ["S", "4b", 0.25, 0.0701, 0.8145]}, "method": {"name": "HSE06 supercell at one k-point, with the atoms held where r²SCAN+rVV10 left them after a search in PBEsol, and corrected for its size", "program": "VASP 6.6.1, with our DFT code for the band gap and the permittivities, and pydefect 0.10.1 for the correction", "known_error": "Seven anion vacancies' levels were 0.5 eV from measured ones on average."}, "notes": ["Charges from +2 to −2 were calculated, in a supercell of 56 atoms whose images lie 12.3 Å apart. There, at one mean-value k-point, away from Γ, VASP relaxed 14 defect structures with PBEsol, and then, with r²SCAN+rVV10, the best at each charge that the defect held. A relaxation stops, often at its first step in the second functional, once it is predicted to gain under 4 meV more in the first or 8 meV in the second, and that gain is counted. One that runs out of steps may have up to 50 meV left. The size correction (after Kumagai and Oba) uses a static permittivity of 10.5 to 11.2 by axis. Of three sites it is on the one that is lowest at a charge of +2, by 0.11 and 0.71 eV in PBEsol. Its other charges were started only there, and on another site its levels may differ.", "Only the nearest neighbours are listed, so longer bonds may be left out.", "The remaining notes are on the crystal's structure and ground state.", "The gap in r²SCAN+rVV10 is typically 20 to 30% too narrow, by our tests."], "caution": "Some of these results are doubtful; see the notes after them.", "values": {"host_band_gap_eV": 3.61, "stable_charges": null, "transition_levels": [{"charges": "+2/0", "above_valence_band_eV": 1.32, "below_conduction_band_eV": 2.28}, {"charges": "0/-2", "above_valence_band_eV": null, "below_conduction_band_eV": null}]}, "structure": {"cell": {"a": 9.981, "b": 10.312, "c": 7.269}, "sites": [["Sr", "4a", 0, 0, 0], ["Sr", "4b", 0.25, 0.1912, 0.4607], ["Sn", "4b", 0.25, 0.2773, 0.9725], ["S", "4b", 0.25, 0.0701, 0.8145], ["S", "4b", 0.25, 0.4396, 0.7378], ["S", "8c", 0.0546, 0.2742, 0.1646]], "relaxed_in": "r²SCAN+rVV10", "starting_structure": "a measured one from the Crystallography Open Database"}, "ground_state": {"method": "r²SCAN+rVV10", "program": "our DFT code", "energy_above_hull_meV_per_atom": 20, "magnetic_order": "none"}, "notes_on_the_results": {"notes": ["VASP then ran HSE06 on five of the defect's structures and on the perfect cell, with the atoms held. Those are the states that were stable in r²SCAN or might become so, and the hybrid hasn't tested any other charge. The valence-band top is the perfect cell's highest level, moved by r²SCAN's step from its k-point to the true top, and the gap of 3.6 eV is HSE06's by our DFT code. These values leave out spin–orbit coupling, which narrows the ground state's gap by 0.02 eV.", "The study in r²SCAN has these doubts. At a charge of −2, but for the move of the conduction-band bottom to HSE06's, electrons are bound hardly more deeply than in the perfect crystal, if at all, and may lie on the host. So that charge isn't counted. Whether a charge more negative than 0 is stable isn't known, since that turns on an energy that this method can't give. The hybrid ran only on its structures, so a level beside a charge of −2 isn't settled here either.", "As the Fermi level rises through the gap, the defect's charge seems to go from +2 to 0, then −2. (+2/0) lies 1.32 eV above the valence-band top and 2.28 eV below the conduction-band bottom. It takes more than one electron at once (negative U), and there the charge +1 lies 0.18 eV higher. (0/−2) isn't settled, and came out 2.92 eV above the valence-band top and 0.69 eV below the conduction-band bottom. It takes more than one electron at once (negative U), and there the charge −1 lies 0.22 eV higher.", "Counting from the valence-band top, the study from r²SCAN+rVV10's energies, in the same gap, has (+2/0) at 1.25 eV; (0/−2) at 2.89 eV. Not all of that study's levels are settled.", "At a charge of +2, one Sn atom nearby moves 1.2 Å away from the site, and then has 4 S at 2.35 to 2.62 Å. At a charge of 0, its nearest Sn (at first 2.43 Å away) moves about 0.4 Å inwards, and its 3 nearest Sr (at first 2.86 to 2.93 Å away) move by under 0.05 Å on average. At a charge of −2, its nearest Sn (at first 2.43 Å away) moves about 0.45 Å inwards, and its 3 nearest Sr (at first 2.86 to 2.93 Å away) move about 0.05 Å inwards.", "HSE06 often makes so wide a gap too narrow, by a few tenths of an eV or, in the widest, by over 2 eV, so levels may lie further from one edge or both than is given, and one just inside the true gap may be missed."]}, "run_times": {"this_property": ["Our DFT code, r²SCAN single point, 2 runs (14 atoms): 14 s (32 k-points) and 26 s (108 k-points) on 4 vCPUs (AMD EPYC).", "Our DFT code, r²SCAN single point with band energies (14 atoms, 32 k-points, bands at 55 k-points): 16 s on 16 vCPUs (AMD EPYC).", "Our DFT code, r²SCAN single point with band energies (14 atoms, 32 k-points, bands at 15 k-points): 21 s on 4 vCPUs (AMD EPYC).", "Our DFT code, HSE06 single point with band energies (14 atoms, 18 k-points, bands at 2 k-points): 54 s on 16 vCPUs (AMD EPYC).", "Our DFT code, r²SCAN single point with band energies (14 atoms, 63 k-points, bands at 4 k-points): 15 s on 4 vCPUs (AMD EPYC).", "Our DFT code, r²SCAN DFPT Γ-point phonons, permittivity and Born charges with their ground state (14 atoms, 32 k-points, further k-points of its own for the field's response): 35 s on 16 vCPUs (AMD EPYC).", "pydefect, finite-size charge corrections, 19 runs: 1 to 3 s each on 4 vCPUs, summing to 43 s.", "Its runs, timed or not, include those on the perfect crystal, and the semilocal search for the defect's structures."]}}